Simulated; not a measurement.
{"formula": "TaFe3", "space_group": "Fm-3m", "property": "magnetocrystalline anisotropy and orbital moments", "method": {"name": "r²SCAN with spin–orbit coupling, by second variation with a local stand-in for r²SCAN's exchange–correlation kernel in the spins' response", "program": "dft", "known_error": "We haven't tested its orbital moments against measurements."}, "notes": ["Orbital moments are means over a site's atoms, within atomic spheres, in second variation, and positive where parallel to the atom's spin.", "The finest k-mesh has 729 points, with 42 empty bands and a smearing of 0.1 eV.", "An element's sites are numbered as they come in the structure.", "The remaining notes are on the crystal's structure and ground state.", "r²SCAN puts the magnetic metals Cr, Fe and Co too low in energy beside many of their compounds, so one that has been made can seem unstable, most of all where that element is among its competing phases.", "r²SCAN can give a metal moments that are too large, or that the real one lacks, and can choose the wrong order."], "caution": "The crystal's structure or ground state is in some doubt; see the notes after the results.", "values": {"anisotropy_constant_MJ_per_m3": null, "spin_magnetisation_T": 1.31, "orbital_moments_μB": {"spins along a": {"Ta": -0.02, "Fe1": 0.063, "Fe2": 0.052}}}, "structure": {"cell": {"a": 5.915}, "sites": [["Ta", "4a", 0, 0, 0], ["Fe", "4b", 0.5, 0.5, 0.5], ["Fe", "8c", 0.25, 0.25, 0.25]], "relaxed_in": "r²SCAN", "starting_structure": "a calculated one from the Open Quantum Materials Database"}, "ground_state": {"method": "r²SCAN", "program": "dft", "energy_above_hull_meV_per_atom": 48, "magnetic_order": "ferrimagnetic"}, "notes_on_the_results": {"notes": ["Spin–orbit coupling is added to the collinear state by second variation. In r²SCAN the spin moments within atomic spheres are Ta −0.53, Fe1 2.85, Fe2 2.10 μB.", "The crystal and its order are cubic, so to second order in the coupling no direction is favoured. The fourth-order constant that is left isn't calculated. In a metal it is usually some hundredths of a MJ/m³, but can be much more where an atom has a large orbital moment.", "The remaining notes are on the crystal's structure and ground state.", "Another structure of this formula, one built by analogy with a form of Ta₃MnFe₈, in space group R3m, lies 47 meV per atom below the crystal."]}, "run_times": {"this_property": ["r²SCAN single point with force-theorem magnetic anisotropy (4 atoms, 9×9×9 k-mesh, spin-polarised): 25 s on 4 vCPUs (Intel Xeon)."]}}